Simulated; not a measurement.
{"formula": "CrMnCo2", "space_group": "I4/mmm", "property": "magnetocrystalline anisotropy and orbital moments", "method": {"name": "r²SCAN with spin–orbit coupling, in the projected form, by second variation, summed by tetrahedra, without the spins' canting", "program": "dft", "known_error": "On 20 ferromagnetic metals in our tests, given their measured structures and orders, it had the measured easy direction for 16 and the anisotropy constant within a factor of two for 10, but another order can reverse its sign. r²SCAN has no unique form for spins that can tilt. On 60 random magnets with small cells, in the DFT code but with smearing, older PAW data and coarser k-meshes, the spin–orbit part in its multicollinear form, which we trust less, differed from the projected form's by a median of 21%, and had the other sign for 6."}, "notes": ["The anisotropy is for 0 K, and includes the dipolar energy. We haven't tested the orbital moments against measurements.", "The remaining notes are on the crystal's structure and ground state.", "r²SCAN puts the magnetic metals Cr, Fe and Co too low in energy beside many of their compounds, so one that has been made can seem unstable, most of all where that element is among its competing phases.", "r²SCAN can give a metal moments that are too large, or that the real one lacks, and can choose the wrong order."], "caution": "The crystal's structure or ground state is in some doubt; see the notes after the results.", "values": {"anisotropy_constant_MJ_per_m3": -1.14, "anisotropy_energy_meV_per_magnetic_atom": -0.085, "easy_plane_at_right_angles_to": "c", "direction_is_clear_of_the_k_point_error": true, "orbital_moments_μB": {"spins along c": {"Cr": -0.011, "Mn": 0.012, "Co": 0.061}, "spins along a": {"Cr": -0.004, "Mn": 0.014, "Co": 0.061}}}, "structure": {"cell": {"a": 3.524, "c": 7.743}, "sites": [["Cr", "2a", 0, 0, 0], ["Mn", "2b", 0, 0, 0.5], ["Co", "4d", 0, 0.5, 0.25]], "relaxed_in": "r²SCAN", "starting_structure": "a calculated one from the Alexandria database"}, "ground_state": {"method": "r²SCAN", "program": "dft", "energy_above_hull_meV_per_atom": 152, "magnetic_order": "antiferromagnetic"}, "notes_on_the_results": {"notes": ["In the calculated order, spins are opposed in all of the Cr–Mn pairs at 2.49 Å and in half of the Co–Cr pairs at 2.62 Å. The real crystal's pattern can be another.", "Spin–orbit coupling is added to the collinear state by second variation. In r²SCAN the spin moments within atomic spheres are Cr ±2.79, Mn ±3.33, Co ±1.52 μB. The magnetic atoms are taken to be those of Cr, Mn and Co.", "The spins lie in the plane at right angles to c. Along c they cost 0.085 meV per magnetic atom more, so K = −1.14 MJ/m³, to within about 0.07 from the k-points and how they are summed.", "In meV per magnetic atom, the energy along a less that along c is made of −0.085 from spin–orbit coupling in second variation with smearing, −0.011 from removing the smearing and +0.010 from the dipolar fields between the atoms (without a sample's shape). Half the change in each element's spin–orbit energy is Cr −0.011, Mn −0.019, Co −0.053. That splits what two elements cause together equally between them, and would add up to the first part if second order were exact.", "Orbital moments are means over a site's atoms, projected on orthogonalised (Löwdin) atomic orbitals, in second variation, and positive where parallel to the atom's spin.", "The dipolar part is summed over the spin density of the run without spin–orbit coupling. It leaves out each atom's field on itself, taking an atom to be all the points that lie nearest to it. With touching spheres as the atoms, it would be +0.011 meV per magnetic atom, in place of +0.010.", "In its projected form, r²SCAN sees the spin density only along the direction that is being tested, so a tilt of the spins away from that direction has no exchange field. Symmetry lets the spins cant when they lie along some of these directions. The projected form leaves out the energy of that canting, which can exceed the whole anisotropy, and reverse its sign.", "The finest k-mesh has 11,664 points. The directions' energies are summed on it by tetrahedra, which have no smearing but converge more slowly with the k-mesh. The density, the spin and orbital moments and the elements' shares have a Gaussian smearing of 0.1 eV. The PAW data and the cutoff, of 561 eV, are the defaults of the DFT code.", "The remaining notes are on the crystal's structure and ground state.", "Another structure of this formula, one from Alexandria in space group P4/mmm, lies 11 meV per atom below the crystal.", "In its magnetic order, a distortion shifts atoms by up to 0.08 Å, which is averaged out in the structure that is given."]}, "run_times": {"this_property": ["r²SCAN single point (8 atoms, 432 k-points, spin-polarised): 24 s on 4 vCPUs (Intel Xeon).", "NumPy and SciPy, dipolar sum over the spin density: 3 s on 4 vCPUs (Intel Xeon).", "r²SCAN single point with force-theorem magnetic anisotropy, continued from the converged state, 2 runs (8 atoms, 432 k-points, spin-polarised): 4.0 min (3,456-point k-mesh for the non-self-consistent bands) and 8.4 min (11,664-point k-mesh for the non-self-consistent bands) on 4 vCPUs (Intel Xeon).", "Together these used 51 vCPU-minutes."]}}